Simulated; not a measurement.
{"formula": "CdBeTe2", "space_group": "Cm", "property": "effective masses", "method": {"name": "r²SCAN+rVV10 without spin–orbit coupling or phonons, as the bare bands' conductivity masses, averaged over each edge's carriers at 300 K", "program": "The DFT code and BoltzTraP2 26.3.1", "known_error": "In our tests against HSE06 with spin–orbit coupling, r²SCAN's mean masses were 8% off for the electrons of 12 semiconductors and 13% off for the holes of nine, which were mostly too light."}, "notes": ["A carrier's mass is the harmonic mean over directions.", "The distance to the next band is the least at one k-point, among the states within 0.1 eV of the edge.", "Spin–orbit coupling on its heavy atoms can change the masses markedly.", "The remaining notes are on the crystal's structure and ground state.", "The gap in r²SCAN+rVV10 is typically 20 to 30% too narrow, by our tests.", "With spin–orbit coupling a gap in r²SCAN+rVV10 is usually too narrow, so it needn't be nearer the real one than the gap without."], "structure": {"cell": {"a": 14.109, "b": 4.234, "c": 7.558, "beta": 98.94}, "sites": [["Cd", "2a", 0, 0, 0], ["Cd", "2a", 0.2404, 0, 0.7276], ["Be", "2a", 0.4896, 0, 0.4739], ["Be", "2a", 0.7484, 0, 0.2456], ["Te", "2a", 0.2011, 0, 0.0803], ["Te", "2a", 0.4409, 0, 0.7684], ["Te", "2a", 0.665, 0, 0.5077], ["Te", "2a", 0.9244, 0, 0.3226]], "relaxed_in": "r²SCAN+rVV10", "starting_structure": "a calculated one from the Alexandria database"}, "values": {"electron_mass_mₑ": 0.32, "electron_masses_by_direction_mₑ": {"at 2° from c": 0.19, "along b": 0.36, "at 2° from the normal to the bc plane": 0.75}, "electron_density_of_states_mass_mₑ": 0.43, "effective_density_of_conduction_states_at_300_K_per_cm3": 7e+18, "conduction_bottom_at": "Γ", "distance_to_the_next_conduction_band_eV": 0.03, "hole_mass_mₑ": 0.38, "hole_masses_by_direction_mₑ": {"along b": 0.17, "at 25° from the normal to the ab plane": 0.62, "along [10−1]": 4.2}, "hole_density_of_states_mass_mₑ": 0.7, "effective_density_of_valence_states_at_300_K_per_cm3": 1.5e+19, "valence_top_at": "Γ", "distance_to_the_next_valence_band_eV": 0.2}, "ground_state": {"method": "r²SCAN+rVV10", "program": "dft", "energy_above_hull_meV_per_atom": 38, "magnetic_order": "none"}, "notes_on_the_results": {"notes": ["The remaining notes are on the crystal's structure and ground state.", "Another structure of this formula, one built by analogy in space group I-42d, lies 20 meV per atom below the crystal."]}, "run_times": {"this_property": ["r²SCAN+rVV10 single point with band energies (8 atoms, 48 k-points, bands at 69 k-points): 25 s on 4 vCPUs (AMD EPYC).", "r²SCAN+rVV10 single point with band energies, 4 runs (8 atoms, 48 k-points): from 14 s (bands at 320 k-points) to 22 s (bands at 261 k-points) on 16 vCPUs (AMD EPYC), summing to 71 s.", "BoltzTraP2, band interpolation and Boltzmann transport (8 atoms, 6 bands, 581 irreducible k-points): 6 s on 4 vCPUs (Intel Xeon).", "Together these used 21 vCPU-minutes."]}}